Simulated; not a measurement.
{"formula": "NpV2O6", "space_group": "C2/m", "property": "magnetic ground state among collinear orders", "method": {"name": "r²SCAN+U (U = 1 eV on V)", "program": "dft", "known_error": "On oxides and halides with a U in our tests, it told rightly whether a magnet has a net moment or is an antiferromagnet in 158 of 184, missed measured ordered moments by 0.3 μB on average, and gave an order to 10 of 11 that really have none."}, "notes": ["The moments are spins alone, and a site's is that within a sphere whose radius is about 0.4 of its atom's shortest bond.", "A label such as O2 counts that element's sites, in the structure's order.", "The values with spin–orbit coupling rest on a further run, with no atom moved and the spins started along c. All the others leave it out. A small change in an actinide's spin doesn't show that the coupling matters little.", "A partly filled 5f shell has several states in r²SCAN, and a calculation can end in one that is up to 0.1 eV per atom above the lowest, with another gap and another ranking of the magnetic orders. An order of the 5f electrons can distort a crystal far more here than it really does: in our tests it strained a cubic one by 3.5%.", "The moments on neptunium are the spins alone, without the orbital moment, which opposes the spin and is usually as large or larger. The real moments on neptunium, and their order, may be quite different, or they may vanish.", "r²SCAN puts the filled 5f levels of neptunium too high and the empty ones too low, so the real gap may be much wider than r²SCAN's, as it was by 1.5 to 2 eV in our tests of three dioxides."], "caution": "Some of these results are doubtful; see the notes after them.", "structure": {"cell": {"a": 4.917, "b": 8.902, "c": 4.82, "beta": 91.06}, "sites": [["Np", "2a", 0, 0, 0], ["V", "4h", 0, 0.3378, 0.5], ["O", "4i", 0.3588, 0, 0.7209], ["O", "8j", 0.1875, 0.1783, 0.2807]], "relaxed_in": "r²SCAN+U (U = 1 eV on V)", "starting_structure": "a guess, made by putting other elements into another crystal's structure, and relaxing or resizing it with learned potentials"}, "values": {"magnetic_order": "ferromagnetic", "kind_of_order_is_decided_in_this_method": true, "net_moment_μB_per_formula_unit": 5.0, "magnetisation_T": 0.55, "site_moments_μB": {"Np": 2.62, "V": 0.84, "O2": -0.05}, "with_spin_orbit": {"sizes_of_spin_moments_μB": {"Np": 2.48, "V": 0.85}, "net_spin_moment_μB_per_formula_unit": 4.87}, "without_it_on_the_same_k_points": {"sizes_of_spin_moments_μB": {"Np": 2.62, "V": 0.84}, "net_spin_moment_μB_per_formula_unit": 5.0}, "list_of_orders_from_another_structure_or_filling": [{"order": "parallel spins", "energy_meV_per_magnetic_atom": 0}, {"order": "spins opposed in none of the V–V pairs at 2.89 Å, all at 2.91 Å, none of the Np–V pairs at 3.70 Å and none of the Np–Np pairs at 4.82 Å", "energy_meV_per_magnetic_atom": 11.9}, {"order": "spins opposed in all of the V–V pairs at 2.89 Å, none at 2.91 Å, half of the Np–V pairs at 3.70 Å and none of the Np–Np pairs at 4.82 Å", "energy_meV_per_magnetic_atom": 13.0}, {"order": "Np opposed to V (spins opposed in none of the V–V pairs at 2.89 Å, none at 2.91 Å, all of the Np–V pairs at 3.70 Å and none of the Np–Np pairs at 4.82 Å)", "energy_meV_per_magnetic_atom": 27}]}, "ground_state": {"method": "r²SCAN+U", "program": "dft", "energy_above_hull_meV_per_atom": 13}, "notes_on_the_results": {"notes": ["By their coarse meshes of k-points, the list's energies can be several meV off.", "The runs in the list of orders had another structure, spin state or filling of the orbitals than the ground state, so their energies don't measure the coupling of its spins.", "The crystal's relaxation began in space group P-31m with 9 atoms in the primitive cell, and didn't keep that symmetry.", "This is the lowest state found from 24 collinear starts. The list's distances and energies, per Np or V atom, are from rougher runs with fewer k-points, on one structure close to the final one. With the two compared states relaxed and with the full k-points, the best other state (spins opposed in all of the V–V pairs at 2.89 Å, none at 2.91 Å, half of Np–V at 3.70 Å and all of Np–Np at 4.82 Å) lies 8.9 meV per Np or V atom higher. The gap depends on the magnetic order: on the k-points of the final runs in r²SCAN+U, an order with opposed spins at +8.9 meV per Np or V atom has a gap about 0.3 eV wider than the given order's. The list leaves out further states, from +13.1 up.", "The starting structure's symmetry leaves electrons in a partly filled degenerate level, so strains that split it were tried too, and led to this state.", "Parallel spins gain 147 meV per Np or V atom on leaving the crystal's symmetry, under which the electrons share a degenerate level's orbitals equally. That comes from filling some of those orbitals rather than others, together with the distortion, and mostly from the filling if the atoms hardly move.", "The electrons with a U may settle in several states, and this is the lowest that a search found in this cell. The orbitals with a U have less symmetry than the starting structure, and the atoms were free to follow."]}}